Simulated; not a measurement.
{"formula": "Ba5Al3F19", "space_group": "I4/m", "property": "spin–orbit splittings at the band edges", "method": {"name": "r²SCAN with spin–orbit coupling", "program": "dft", "known_error": "In our tests on 11 semiconductors with no atom heavier than tellurium, r²SCAN's split-off energies were typically 5% under the measured ones (in Carrier and Wei, arXiv:cond-mat/0403409), while its gaps are usually too narrow, and its spin splittings have had only one test against measurement (Sakano et al., arXiv:1205.3005)."}, "notes": ["The bands, and so the gap, were made self-consistent with spin–orbit coupling, with no atom moved.", "The crystal has an inversion, which with time reversal keeps every level twofold, so no band's spins are split.", "Coordinates of k are in the reciprocal axes of the conventional cell.", "The remaining notes are on the crystal's structure and ground state.", "The gap of a halide in r²SCAN is typically 25 to 35% too narrow, by our tests."], "structure": {"cell": {"a": 14.568, "c": 7.481}, "sites": [["Ba", "4d", 0, 0.5, 0.25], ["Ba", "8h", 0.0542, 0.2138, 0], ["Ba", "8h", 0.26, 0.4136, 0], ["Al", "4e", 0, 0, 0.2533], ["Al", "8h", 0.1775, 0.6579, 0], ["F", "2a", 0, 0, 0], ["F", "2b", 0, 0, 0.5], ["F", "8h", 0.0754, 0.3833, 0], ["F", "8h", 0.1232, 0.5471, 0], ["F", "8h", 0.233, 0.2339, 0], ["F", "16i", 0.0497, 0.8884, 0.2413], ["F", "16i", 0.0949, 0.6956, 0.1688], ["F", "16i", 0.114, 0.2432, 0.3338]], "relaxed_in": "r²SCAN", "starting_structure": "a calculated one from the Materials Project"}, "values": {"r²SCAN_gap_without_the_coupling_eV": 7.94, "r²SCAN_gap_with_the_coupling_eV": 7.94, "valence_top_at": "near k = (0.17, 0, 0.5)", "conduction_bottom_at": "Γ", "valence_spin_splitting_meV": 0, "valence_spin_splitting_coefficient_α_eV_Å": 0, "conduction_spin_splitting_meV": 0, "conduction_spin_splitting_coefficient_α_eV_Å": 0}, "ground_state": {"method": "r²SCAN", "program": "dft", "energy_above_hull_meV_per_atom": 13, "magnetic_order": "none"}, "notes_on_the_results": {"notes": ["Without the coupling, neither edge is a threefold level that lies clear of the other bands, so no split-off energy is given."]}, "run_times": {"this_property": ["r²SCAN+SOC single point with band energies (54 atoms, 3×3×3 k-mesh, with a search for the band edges over many further k-points): 71 s on 16 vCPUs (AMD EPYC)."]}}